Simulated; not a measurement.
{"formula": "Gd2SiO5", "space_group": "C2/c", "property": "electronic permittivity and Born charges", "method": {"name": "HSE06 perturbation theory, with the ions held, on the structure from r²SCAN, in its magnetic order", "program": "dft", "known_error": "In our tests of HSE06 on 15 magnetic insulators, beside four in which it gave no value or didn't finish, the electronic permittivity was typically 6% from the measured one, and no crystal's mean error was much over 10%, except in two compounds of Eu, whose values were 20 and 51% too high."}, "notes": ["The indices and the reflectance, at normal incidence, hold well below the gap and above the vibrations, and the polarisability is by Clausius and Mossotti's relation. A single permittivity is a mean over directions, and the single index and the reflectance follow from the mean electronic permittivity. The principal indices are listed lowest first, and the birefringence is their spread.", "Tensors have x along a and y in the plane of a and b, and a Born tensor is that of the atom at its site's listed position, with a row for each direction of the field. An element's sites are numbered in the structure's order.", "The structure's stability wasn't tested in HSE06.", "The remaining notes are on the crystal's structure and ground state.", "The gap in r²SCAN is typically 20 to 30% too narrow, by our tests.", "r²SCAN can choose the wrong magnetic order, or give one to a crystal that really has none."], "structure": {"cell": {"a": 14.57, "b": 6.811, "c": 10.578, "beta": 122.15}, "sites": [["Gd", "8f", 0.0369, 0.246, 0.4641], ["Gd", "8f", 0.1422, 0.1253, 0.8338], ["Si", "8f", 0.1806, 0.4102, 0.3089], ["O", "8f", 0.0181, 0.0947, 0.8978], ["O", "8f", 0.0909, 0.4966, 0.6465], ["O", "8f", 0.1186, 0.2138, 0.3174], ["O", "8f", 0.1987, 0.4367, 0.9388], ["O", "8f", 0.2049, 0.1433, 0.6729]], "relaxed_in": "r²SCAN", "starting_structure": "a calculated one from the Open Quantum Materials Database"}, "values": {"electronic_permittivity": 3.28, "refractive_index": 1.81, "principal_refractive_indices": [1.799, 1.804, 1.833], "birefringence": 0.034, "reflectance_below_the_gap": 0.083, "electronic_polarisability_Å3_per_formula_unit": 11.5, "electronic_permittivity_tensor": [[3.25, 0, -0.03], [0, 3.26, 0], [-0.03, 0, 3.35]], "born_charges_e": [{"site": "Gd1", "mean": 3.8, "tensor": [[3.42, -0.08, -0.26], [-0.11, 3.88, -0.02], [-0.29, -0.02, 4.09]]}, {"site": "Gd2", "mean": 3.84, "tensor": [[3.89, 0.41, -0.03], [0.4, 3.68, 0.13], [0.09, 0.11, 3.94]]}, {"site": "Si", "mean": 3.26, "tensor": [[3.49, 0.11, 0.31], [0.05, 3.19, 0.14], [0.17, 0.02, 3.11]]}, {"site": "O1", "mean": -2.43, "tensor": [[-2.82, 0.21, 0.46], [0.27, -2.08, 0.03], [0.45, 0.09, -2.4]]}, {"site": "O2", "mean": -2.1, "tensor": [[-1.44, 0.25, -0.36], [0.27, -2.38, -0.38], [-0.36, -0.3, -2.47]]}, {"site": "O3", "mean": -2.15, "tensor": [[-2.03, -0.44, 0.18], [-0.42, -2.57, 0.1], [0.21, 0.12, -1.86]]}, {"site": "O4", "mean": -2.11, "tensor": [[-1.51, -0.19, -0.3], [-0.16, -2.36, 0.27], [-0.22, 0.27, -2.46]]}, {"site": "O5", "mean": -2.11, "tensor": [[-3.0, 0.29, -0.01], [0.31, -1.36, 0.18], [-0.06, 0.19, -1.96]]}]}, "measured": ["Measured on Gd2SiO5 (P21/c): refractive index 1.85.", "Measured on Gd2SiO5 (P21/c): refractive index 1.85 (298 K, Ce-activated)."], "ground_state": {"method": "r²SCAN", "program": "dft", "energy_above_hull_meV_per_atom": 0, "magnetic_order": "antiferromagnetic"}, "run_times": {"this_property": ["HSE06 single point (32 atoms, 12 k-points, spin-polarised): 93 s on 16 vCPUs (AMD EPYC).", "HSE06 DFPT permittivity and Born charges with their ground state (32 atoms, 12 k-points, spin-polarised): 24 min on 32 vCPUs (AMD EPYC).", "Together these used 13 vCPU-hours."]}}